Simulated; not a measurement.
{"material": "amorphous SiO₂/largely crystalline HfO₂ with an oxide layer of 50% Be and 50% Ga", "family": "dipole layers between amorphous silica and largely crystalline hafnia", "design": {"dopant": "Be", "codopant": "Ga", "share": 50}, "added_cations_1e14_per_cm2": {"Be": 3.63, "Ga": 3.63}, "method": "Learned potentials made this structure. NEP89 quenched the two films, and PET-MAD relaxed them, and then, with every mass set to 25 u, melted the middle of the stack at 5000 K, held it at 3200 K for 4.5 ps, cooled it to 1400 K in 9 ps and then to 100 K, and relaxed it. r²SCAN at 500 eV (PAW, Γ point, dipole correction) then relaxed it for up to 12 steps, towards 0.12 eV/Å. Atoms tagged 0 stayed where the potentials put them, and those tagged 2 moved as one body. The undoped stacks' and crystalline oxides' values were calculated beforehand in the DFT code, with the same PAW files. A threshold shift is the vacuum step of a blank, which is the same stack with a layer of HfO₂, less this stack's.", "check_against_measurements": "This method missed its check: for six elements, differences between mean shifts were 0.32 V off, where 0.25 was allowed and predicting no change gives 0.44. That supports a large change's direction, and not its size. The other quantities are unchecked. No measured shift was compared for Be. No measured shift was compared for Ga.", "limits": "There is no silicon channel, gate metal or fixed charge, and the layer was put at the interface by hand. The potentials have no explicit long-range electrostatics. PET-MAD's energies favour large dipoles more than r²SCAN's do, so it probably exaggerates differences between layers. The slab's free faces can set its gap. The melt's height is fixed by an assumed volume for each oxide, which the added thickness mostly repeats.", "note": "This is one small glass. Its step scatters from glass to glass by 0.6 to 1.2 V, depending on the layer, so only the mean of many is a prediction. A state's shares are as the DFT code divides it among the atoms, and another division would give other shares.", "zero_of_the_shifts": "The blank only adds HfO₂ to HfO₂, which should shift nothing, yet its vacuum step lies 0.26 ± 0.05 V from that of the stack with no layer, for an unknown cause. So the zero of these shifts is unsure by about that much, and those from the blank were mostly more negative than the measured ones.", "threshold_shift_of_all_cells_V": {"mean": 0.03, "standard_error": 0.076, "cells": 126, "mean_from_the_stack_with_no_layer": 0.293}, "r2SCAN": {"vacuum_step_hafnia_less_silica_eV": -0.204, "slab_gap_eV": 3.617, "highest_filled_state_shares": {"O": 0.96, "Si": 0.0, "Hf": 0.04, "Ga": 0.0, "Be": 0.0}, "lowest_empty_state_shares": {"O": 0.59, "Si": 0.07, "Hf": 0.1, "Ga": 0.22, "Be": 0.03}, "threshold_shift_V": -1.086, "largest_force_left_eV_per_angstrom": 0.057, "dopants": {"Be": {"effective_coordination_number": 3.25, "oxygen_bond_angstrom": 1.586, "share_of_its_oxygens_on_Si": 0.45, "share_of_its_oxygens_on_Hf": 0.36}, "Ga": {"effective_coordination_number": 4.03, "oxygen_bond_angstrom": 1.879, "share_of_its_oxygens_on_Si": 0.31, "share_of_its_oxygens_on_Hf": 0.54}}, "Si_O_Si_bridges": 42, "oxygens_on_one_Si": 12, "O_O_bonds": 0}, "structure_from_the_learned_potentials": {"cell_angstrom": [10.5, 10.5, 28.0], "elements": "O Si O Si O O O Si Si Si Si O O O O O O O Si O O O O O O O O Si Si O O O Si Si Si Si O O O O O Si O Si Si O O Si O O O Si Si Si O O Si O O O O O O O O O O Si Si O O Si O O O Hf Hf O O O O Hf Hf O O Hf O O O Hf Hf O Hf O O O O O O Hf Hf Hf O Hf Hf O O O O O O O O O Hf Hf Hf O O O O Hf Hf O O O Hf O O Hf O Hf Hf O Hf O O O O Hf O O O O O Ga O Be O O Be O O O Ga O O Ga O Be Be Ga", "tags": "000111001000100001110011001000101100001100001110000111111100111110111110122111221122221221111121112222111211111111122221222222111121212122122222111111111111111111", "positions_angstrom": [[5.39, 8.342, 5.873], [2.246, 3.444, 5.956], [2.34, 6.485, 7.941], [4.35, 9.434, 11.593], [9.231, 5.298, 10.778], [7.124, 1.323, 12.24], [1.194, 2.421, 5.239], [0.856, 8.887, 6.455], [7.886, 4.67, 10.094], [4.861, 2.137, 6.571], [2.404, 6.354, 6.311], [0.125, 1.775, 7.564], [9.952, 8.79, 10.071], [1.341, 10.381, 6.017], [5.27, 7.155, 8.188], [6.27, 3.005, 6.583], [5.158, 4.375, 8.431], [3.204, 3.68, 10.051], [2.053, 0.906, 10.968], [2.022, 3.209, 14.517], [3.773, 2.955, 5.664], [7.704, 4.504, 8.467], [8.362, 9.883, 12.937], [3.654, 4.102, 12.679], [3.962, 6.274, 5.943], [1.108, 8.76, 8.052], [1.933, 8.113, 10.416], [6.443, 4.4, 7.436], [5.823, 9.786, 6.486], [7.312, 9.922, 5.897], [8.555, 0.329, 10.458], [1.628, 7.661, 5.716], [3.579, 3.68, 14.264], [6.665, 2.754, 11.598], [0.986, 2.712, 8.544], [5.941, 8.342, 9.044], [6.418, 5.698, 6.444], [5.719, 9.681, 8.115], [1.004, 10.301, 11.554], [10.461, 8.035, 12.514], [4.353, 1.982, 8.122], [0.433, 1.247, 6.06], [5.031, 0.62, 6.013], [8.786, 10.09, 6.45], [0.625, 8.768, 11.189], [5.001, 8.536, 10.385], [5.473, 9.865, 12.624], [1.553, 7.498, 8.954], [9.752, 8.802, 6.187], [9.444, 0.815, 5.598], [1.853, 4.984, 5.621], [2.568, 3.707, 11.546], [0.227, 5.109, 10.229], [3.034, 8.929, 14.182], [2.066, 2.2, 11.983], [3.506, 0.189, 10.904], [8.663, 0.704, 12.004], [7.911, 3.14, 10.661], [0.121, 3.906, 9.191], [8.699, 10.322, 8.065], [7.511, 8.386, 9.458], [6.762, 5.467, 10.949], [8.778, 6.163, 13.564], [0.415, 6.455, 9.414], [1.566, 1.586, 9.584], [2.088, 3.343, 7.555], [1.308, 4.751, 11.398], [8.669, 9.555, 9.48], [4.536, 3.135, 9.288], [6.64, 3.642, 13.009], [5.404, 2.628, 10.596], [5.295, 6.881, 6.586], [0.529, 9.298, 17.052], [7.512, 0.609, 22.757], [7.183, 9.359, 20.944], [3.468, 6.595, 18.676], [6.174, 9.367, 18.014], [1.989, 5.826, 17.548], [9.952, 0.614, 22.706], [4.655, 9.365, 20.747], [3.214, 8.711, 12.591], [5.24, 6.599, 15.564], [0.821, 4.108, 21.232], [2.261, 4.107, 22.759], [4.702, 7.613, 22.706], [8.657, 5.859, 22.332], [0.748, 4.025, 19.075], [7.511, 4.108, 22.761], [1.934, 2.358, 20.945], [0.589, 2.161, 18.239], [7.0, 6.049, 18.243], [6.543, 0.743, 14.641], [1.48, 5.012, 15.685], [0.076, 0.364, 14.956], [2.262, 0.608, 22.759], [4.708, 2.598, 14.748], [3.607, 5.029, 15.197], [0.368, 0.44, 19.164], [7.184, 2.36, 20.945], [3.406, 5.858, 22.334], [3.407, 9.357, 22.332], [6.071, 4.11, 21.234], [4.727, 10.383, 16.897], [10.359, 5.878, 18.575], [9.805, 9.17, 18.621], [1.934, 9.359, 20.944], [6.229, 0.772, 19.049], [10.048, 5.704, 16.421], [9.076, 2.218, 17.855], [0.869, 5.884, 14.102], [1.642, 8.747, 14.981], [4.888, 5.883, 17.542], [8.593, 4.678, 18.418], [2.096, 1.184, 17.304], [7.151, 2.443, 18.599], [0.82, 0.609, 21.233], [8.657, 2.359, 22.334], [9.952, 4.114, 22.703], [9.906, 2.366, 20.748], [8.079, 9.79, 17.915], [7.512, 7.608, 22.758], [0.821, 7.609, 21.231], [8.657, 9.358, 22.333], [2.261, 7.607, 22.757], [9.905, 9.368, 20.747], [9.905, 5.868, 20.747], [2.544, 9.834, 16.823], [0.722, 7.594, 19.168], [8.762, 2.913, 14.703], [8.85, 3.857, 16.539], [1.934, 5.857, 20.944], [0.136, 2.091, 14.308], [6.071, 7.609, 21.233], [6.44, 7.866, 16.611], [6.07, 0.608, 21.232], [3.341, 8.408, 18.062], [7.184, 5.858, 20.946], [9.952, 7.614, 22.703], [6.022, 7.643, 19.151], [3.406, 2.358, 22.334], [4.656, 2.364, 20.75], [4.701, 4.113, 22.705], [4.702, 0.61, 22.705], [4.655, 5.867, 20.749], [6.25, 4.157, 19.108], [7.167, 5.564, 12.755], [4.015, 8.02, 15.08], [0.183, 9.321, 15.48], [9.421, 8.374, 14.956], [7.454, 5.569, 16.172], [10.314, 6.574, 13.282], [8.762, 7.224, 18.391], [6.009, 6.35, 13.832], [3.279, 10.492, 14.712], [4.834, 0.752, 15.297], [6.91, 2.914, 16.594], [0.346, 3.276, 16.294], [6.859, 2.586, 14.693], [9.798, 1.684, 12.514], [6.688, 10.498, 13.233], [9.327, 8.803, 13.472], [8.718, 6.749, 15.421]]}, "structure_after_r2SCAN": {"cell_angstrom": [10.5, 10.5, 28.0], "elements": "O Si O Si O O O Si Si Si Si O O O O O O O Si O O O O O O O O Si Si O O O Si Si Si Si O O O O O Si O Si Si O O Si O O O Si Si Si O O Si O O O O O O O O O O Si Si O O Si O O O Hf Hf O O O O Hf Hf O O Hf O O O Hf Hf O Hf O O O O O O Hf Hf Hf O Hf Hf O O O O O O O O O Hf Hf Hf O O O O Hf Hf O O O Hf O O Hf O Hf Hf O Hf O O O O Hf O O O O O Ga O Be O O Be O O O Ga O O Ga O Be Be Ga", "tags": "000111001000100001110011001000101100001100001110000111111100111110111110122111221122221221111121112222111211111111122221222222111121212122122222111111111111111111", "positions_angstrom": [[5.39, 8.342, 5.873], [2.246, 3.444, 5.956], [2.34, 6.485, 7.941], [4.313, 9.462, 11.566], [9.198, 5.34, 10.748], [7.012, 1.445, 12.223], [1.194, 2.421, 5.239], [0.856, 8.887, 6.455], [7.836, 4.747, 10.084], [4.861, 2.137, 6.571], [2.404, 6.354, 6.311], [0.125, 1.775, 7.564], [9.936, 8.879, 10.042], [1.341, 10.381, 6.017], [5.27, 7.155, 8.188], [6.27, 3.005, 6.583], [5.158, 4.375, 8.431], [3.136, 3.745, 9.976], [2.051, 0.944, 10.955], [1.838, 3.378, 14.418], [3.773, 2.955, 5.664], [7.704, 4.504, 8.467], [8.245, 10.029, 12.897], [3.561, 4.242, 12.611], [3.962, 6.274, 5.943], [1.108, 8.76, 8.052], [1.871, 8.11, 10.425], [6.443, 4.4, 7.436], [5.823, 9.786, 6.486], [7.312, 9.922, 5.897], [8.417, 0.381, 10.426], [1.628, 7.661, 5.716], [3.39, 3.855, 14.193], [6.541, 2.868, 11.592], [0.986, 2.712, 8.544], [5.941, 8.342, 9.044], [6.418, 5.698, 6.444], [5.719, 9.681, 8.115], [0.991, 10.356, 11.544], [10.323, 8.142, 12.467], [4.353, 1.982, 8.122], [0.433, 1.247, 6.06], [5.031, 0.62, 6.013], [8.786, 10.09, 6.45], [0.582, 8.831, 11.176], [4.973, 8.554, 10.363], [5.427, 9.899, 12.599], [1.553, 7.498, 8.954], [9.752, 8.802, 6.187], [9.444, 0.815, 5.598], [1.853, 4.984, 5.621], [2.515, 3.782, 11.481], [0.184, 5.146, 10.186], [2.815, 9.105, 14.083], [2.062, 2.265, 11.922], [3.497, 0.226, 10.86], [8.541, 0.833, 11.953], [7.797, 3.234, 10.669], [0.121, 3.906, 9.191], [8.699, 10.322, 8.065], [7.504, 8.39, 9.458], [6.707, 5.609, 10.852], [8.543, 6.366, 13.495], [0.365, 6.478, 9.344], [1.577, 1.58, 9.55], [2.088, 3.343, 7.555], [1.259, 4.818, 11.355], [8.623, 9.594, 9.487], [4.478, 3.16, 9.265], [6.464, 3.804, 12.948], [5.294, 2.673, 10.595], [5.295, 6.881, 6.586], [0.267, 9.54, 16.923], [7.051, 0.883, 22.586], [6.722, 9.633, 20.772], [3.228, 6.846, 18.529], [5.866, 9.62, 17.875], [1.732, 6.064, 17.432], [9.491, 0.888, 22.535], [4.194, 9.639, 20.576], [3.129, 8.781, 12.53], [5.016, 6.807, 15.414], [0.36, 4.383, 21.061], [1.8, 4.382, 22.587], [4.241, 7.888, 22.534], [8.196, 6.133, 22.161], [0.373, 4.302, 18.916], [7.05, 4.383, 22.59], [1.473, 2.633, 20.773], [0.329, 2.422, 18.102], [6.662, 6.279, 18.102], [6.345, 0.901, 14.587], [1.274, 5.2, 15.604], [-0.132, 0.572, 14.866], [1.801, 0.882, 22.587], [4.512, 2.771, 14.667], [3.398, 5.218, 15.092], [-0.015, 0.712, 18.993], [6.723, 2.634, 20.774], [2.945, 6.132, 22.162], [2.946, 9.631, 22.161], [5.61, 4.384, 21.062], [4.441, 10.592, 16.752], [10.008, 6.141, 18.431], [9.478, 9.447, 18.444], [1.473, 9.633, 20.773], [5.904, 1.053, 18.878], [9.781, 5.91, 16.301], [8.82, 2.477, 17.697], [0.645, 5.988, 13.993], [1.388, 8.963, 14.818], [4.606, 6.109, 17.359], [8.241, 4.896, 18.272], [1.838, 1.42, 17.194], [6.886, 2.718, 18.5], [0.359, 0.883, 21.062], [8.196, 2.634, 22.163], [9.491, 4.388, 22.531], [9.445, 2.64, 20.577], [7.755, 10.069, 17.752], [7.051, 7.883, 22.586], [0.36, 7.883, 21.059], [8.196, 9.633, 22.162], [1.8, 7.882, 22.585], [9.444, 9.642, 20.575], [9.444, 6.142, 20.576], [2.267, 10.075, 16.686], [0.312, 7.868, 19.008], [8.548, 3.074, 14.591], [8.591, 4.08, 16.405], [1.473, 6.132, 20.772], [-0.06, 2.293, 14.232], [5.61, 7.883, 21.061], [6.163, 8.11, 16.468], [5.61, 0.882, 21.06], [2.996, 8.653, 17.933], [6.723, 6.132, 20.775], [9.492, 7.888, 22.532], [5.593, 7.874, 18.979], [2.946, 2.632, 22.163], [4.195, 2.639, 20.578], [4.24, 4.387, 22.534], [4.241, 0.885, 22.533], [4.194, 6.142, 20.577], [5.89, 4.403, 18.947], [6.956, 5.744, 12.681], [3.747, 8.223, 15.047], [-0.051, 9.53, 15.372], [9.213, 8.563, 14.879], [7.159, 5.797, 16.02], [10.087, 6.692, 13.211], [8.402, 7.467, 18.169], [5.724, 6.555, 13.64], [3.061, 10.689, 14.516], [4.6, 0.932, 15.151], [6.656, 3.165, 16.475], [0.114, 3.497, 16.16], [6.652, 2.741, 14.632], [9.695, 1.824, 12.398], [6.587, 10.62, 13.22], [9.18, 8.924, 13.389], [8.453, 6.984, 15.36]]}, "run_times": ["melt and quench of 2 cells with the learned potential PET-MAD, 64 runs (162 atoms): 2,162 to 5,181 s each on 4 vCPUs (AMD EPYC, Intel Xeon).", "r²SCAN relaxation, 127 runs (162 atoms): 99 to 544 s each on 16 vCPUs (AMD EPYC, Intel Xeon).", "HSE06 single point, 4 runs (162 atoms): 390 to 727 s each on 16 vCPUs (AMD EPYC, Intel Xeon)."]}